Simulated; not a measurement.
{"formula": "LiTlMnBr6", "space_group": "P312", "property": "magnetocrystalline anisotropy and orbital moments", "method": {"name": "r²SCAN with spin–orbit coupling, in the projected form, by second variation", "program": "dft", "known_error": "On insulators with first-row d³ or high-spin d⁵ ions in our tests, it missed the measured anisotropy by up to 0.35 meV per magnetic atom. On eight of those in the DFT code, second variation missed by up to 0.13 meV, which was half of that crystal's measured value, and gave the wrong sign for one with a tiny anisotropy. r²SCAN has no unique form for spins that can tilt. On 60 random magnets with small cells, in the DFT code but with older PAW data and coarser k-meshes, the spin–orbit part in its multicollinear form, which we trust less, differed from the projected form's by a median of 21%, and had the other sign for 6. In the projected form, second variation came within 10% of self-consistent runs for 56 of the 58 of those that had both."}, "notes": ["These values belong to the calculated collinear order, which may well not be the real one, and another order would have others.", "Spin–orbit coupling is added to the collinear state by second variation. In r²SCAN the spin moments within atomic spheres are Mn ±4.44 μB. This calculation leaves out the U, so its moments and gap differ from the ground state's. Without spin–orbit coupling, and on a rough k-mesh, the gap is about 0.3 eV.", "The anisotropy is for 0 K, and includes the dipolar energy. We haven't tested the orbital moments against measurements.", "The remaining notes are on the crystal's structure and ground state.", "In our tests on five chlorides and bromides, the gap in r²SCAN with a U was up to 1.5 eV too narrow.", "r²SCAN+U+rVV10 can choose the wrong magnetic order, or give one to a crystal that really has none."], "caution": "Some of these results are doubtful; see the notes after them.", "structure": {"cell": {"a": 6.722, "c": 6.132}, "sites": [["Li", "1a", 0, 0, 0], ["Tl", "1d", "1/3", "2/3", 0.5], ["Mn", "1e", "2/3", "1/3", 0], ["Br", "6l", 0.3337, 0.0127, 0.7517]], "relaxed_in": "r²SCAN+U+rVV10 (U = 1.7 eV on Mn)", "starting_structure": "a calculated one from the Alexandria database"}, "values": {"anisotropy_constant_MJ_per_m3": 0.0049, "anisotropy_energy_meV_per_magnetic_atom": 0.0073, "easy_axis": "[0.56 0 1]", "hard_axis": "[3 0 −2]", "direction_is_clear_of_the_known_error": false, "orbital_moments_μB": {"spins along [0.56 0 1]": {"Mn": 0.015}, "spins along [120]": {"Mn": 0.015}}}, "ground_state": {"method": "r²SCAN+U+rVV10", "program": "dft", "energy_above_hull_meV_per_atom": 51, "magnetic_order": "antiferromagnetic"}, "notes_on_the_results": {"notes": ["In the calculated order, spins are opposed in all of the Mn–Mn pairs at 6.13 Å and in 2/3 at 6.72 Å. The real crystal's pattern can be another.", "The easiest direction comes out as [0.56 0 1]. Spins along [120] cost 0.0073 meV per magnetic atom more, and along [3 0 −2], the hardest, 0.1259. The barrier between the first two is K = 0.0049 MJ/m³, to within about 0.0029 from the k-points and their smearing. K is too near its error, so which direction is easier isn't settled. The order has less symmetry than the crystal, and this is for the domain whose spins are reversed by the shortest step along [110] and kept by that along a.", "In meV per magnetic atom, the energy along [120] less that along [0.56 0 1] is made of +0.0037 from spin–orbit coupling in second variation and +0.0036 from the dipolar fields between the atoms (without a sample's shape). Half the change in each element's spin–orbit energy is Li +0.0000, Tl +0.0158, Mn −0.0670, Br +0.0482. That splits what two elements cause together equally between them, and would add up to the first part if second order were exact.", "Orbital moments are means over a site's atoms, projected on orthogonalised (Löwdin) atomic orbitals, in second variation, and positive where parallel to the atom's spin.", "The elements' parts nearly cancel, so second variation may be far off a self-consistent result.", "The dipolar part is summed over the spin density of the run without spin–orbit coupling. It leaves out each atom's field on itself, taking an atom to be all the points that lie nearest to it.", "In its projected form, r²SCAN sees the spin density only along the direction that is being tested, so a tilt of the spins away from that direction has no exchange field.", "The finest k-mesh has 288 points, with a smearing of 0.05 eV. The directions are compared by their free energies at that smearing. The PAW data and the cutoff, of 528 eV, are the defaults of the DFT code."]}, "run_times": {"this_property": ["r²SCAN single point (18 atoms, 36 k-points, spin-polarised): 26 s on 4 vCPUs (Intel Xeon).", "NumPy and SciPy, dipolar sum over the spin density: 12 s on 4 vCPUs (Intel Xeon).", "r²SCAN single point with force-theorem magnetic anisotropy, continued from the converged state (18 atoms, 36 k-points, 288-point k-mesh for the non-self-consistent bands, spin-polarised): 6.2 min on 4 vCPUs (Intel Xeon).", "Together these used 27 vCPU-minutes."]}}